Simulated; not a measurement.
{"formula": "ZnBeS2", "space_group": "Cm", "property": "large polarons", "method": {"name": "r²SCAN, by Fröhlich's model and Feynman's solution of it, from the band masses, the Born charges and the vibrations at Γ", "program": "dft", "known_error": "In our tests on six simple semiconductors and halides, the electrons' coupling lay within 20% of the value that follows from measurements in five (listed by Devreese, arXiv:cond-mat/0004497) and was half of it in CuCl (whose measured phonon we took from memory), and holes, edges of d or f bands and compounds of Pb, Bi or Po weren't tested."}, "notes": ["Masses are in electron masses, at the polar phonons' energy from each band edge, and α is the Fröhlich coupling. The model leaves out short-range forces, which can trap a carrier whatever its α.", "Here k is in the reciprocal vectors of the cell that is given.", "The remaining notes are on the crystal's structure and ground state.", "The gap in r²SCAN is typically 20 to 30% too narrow, by our tests."], "structure": {"cell": {"a": 11.983, "b": 3.611, "c": 6.317, "beta": 99.55}, "sites": [["Zn", "2a", 0, 0, 0], ["Zn", "2a", 0.2434, 0, 0.7345], ["Be", "2a", 0.4926, 0, 0.4851], ["Be", "2a", 0.7488, 0, 0.2483], ["S", "2a", 0.1962, 0, 0.0763], ["S", "2a", 0.4392, 0, 0.7849], ["S", "2a", 0.6717, 0, 0.5272], ["S", "2a", 0.9284, 0, 0.3209]], "relaxed_in": "r²SCAN", "starting_structure": "a calculated one from the Alexandria database"}, "values": {"electron_frohlich_coupling": 0.715, "electron_polaron_binding_meV": 39, "electron_polaron_mass_m_e": 0.47, "hole_frohlich_coupling": 0.919, "hole_polaron_binding_meV": 50, "hole_polaron_mass_m_e": 0.69, "mean_longitudinal_polar_phonon_meV": 54}, "ground_state": {"method": "r²SCAN", "program": "dft", "energy_above_hull_meV_per_atom": 23, "magnetic_order": "none"}, "notes_on_the_results": {"notes": ["ε∞ is 5.22 and ε₀ is 8.01, and 1/ε∞ − 1/ε₀, as a mean over directions, is 0.0668. The longitudinal polar modes that screen most lie between 30 and 75 meV.", "Electrons, at the zone-boundary point k = (0.5, 0.5, −0.5): the conductivity mass is 0.41, and α uses ⟨√m⟩² = 0.43. Summed over the polar modes, α is 0.71, and with a mean phonon of 54 meV the length √(ħ/2mω) is 12.7 Å. The polaron is bound by 39.1 meV, and its mass is 0.47. By direction and band, the masses run from about 0.29 to 0.87 or more, so one mass stands for them only roughly. Another valley at the zone-boundary point k = (1, 0, 0), 0.07 eV further from the gap, is left out.", "Holes, at Γ: the conductivity mass is 0.55, and α uses ⟨√m⟩² = 0.73. Summed over the polar modes, α is 0.92, and with a mean phonon of 54 meV the length √(ħ/2mω) is 9.8 Å. The polaron is bound by 50.4 meV, and its mass is 0.69. With the band's anisotropy, the coupling is taken to add to the polaron's mass as α = 1.28 would in a round band. By direction and band, the masses run from about 0.23 to 3.7 or more, so one mass stands for them only roughly."]}, "run_times": {"this_property": ["r²SCAN DFPT Γ-point phonons, permittivity and Born charges with their ground state (8 atoms, 80 k-points, further k-points of its own for the field's response): 23 s on 16 vCPUs (AMD EPYC).", "r²SCAN single point with band energies, 5 runs (8 atoms, 80 k-points): from 6 s (bands at 5 k-points) to 18 s (bands at 189 k-points) on 4 vCPUs (AMD EPYC), summing to 54 s.", "Together these used 9.7 vCPU-minutes."]}}